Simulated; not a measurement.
{"formula": "CsMg4Pb2", "space_group": "R-3m", "property": "Bader charges", "method": {"name": "r²SCAN, with Bader's analysis of the density", "program": "our DFT code", "known_error": "In our tests on over 100 crystals, our DFT code's and VASP's mean charges of an element differed by 0.01 e in the median, and by about 0.3 e at most, in perchlorates, where our DFT code's match a calculation with all the electrons."}, "notes": ["Sites are numbered by element in the order of the structure's list, and are given only where an element's atoms differ by 0.05 e or more.", "A Bader charge is not an oxidation state: in a salt it's usually smaller, and in an alloy it also counts how the atoms share the space.", "Our own script averages the atoms' charges, and gives any maximum of the density on a bond between two like atoms of a non-metal or metalloid to those atoms.", "Electrons between the atoms, as in an electride, count as an atom's unless the density has a maximum there.", "The values leave out spin–orbit coupling."], "structure": {"cell": {"a": 5.016, "c": 30.781}, "sites": [["Cs", "3a", 0, 0, 0], ["Mg", "6c", 0, 0, 0.1441], ["Mg", "6c", 0, 0, 0.4479], ["Pb", "6c", 0, 0, 0.2418]], "relaxed_in": "r²SCAN", "starting_structure": "a calculated one from the Alexandria database"}, "values": {"mean_charges_e": {"Cs": 0.7, "Mg": 1.19, "Pb": -2.74}, "charges_of_unlike_sites_e": {"Mg1": 1.34, "Mg2": 1.04}, "mean_basin_volumes_Å3": {"Cs": 45.4, "Mg": 11.5, "Pb": 66.1}}, "ground_state": {"method": "r²SCAN", "program": "our DFT code", "energy_above_hull_meV_per_atom": 19, "magnetic_order": "none"}, "run_times": {"this_property": ["Our DFT code, r²SCAN single point with Bader charges (7 atoms, 400 k-points): 26 s on 4 vCPUs (Intel Xeon)."]}}